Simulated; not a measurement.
{"material": "amorphous SiO₂/largely crystalline HfO₂ with an oxide layer of 75% W and 25% Ge", "family": "dipole layers between amorphous silica and largely crystalline hafnia", "design": {"dopant": "W", "codopant": "Ge", "share": 25}, "added_cations_1e14_per_cm2": {"Ge": 1.81, "W": 5.44}, "method": "Learned potentials made this structure. NEP89 quenched the two films, and PET-MAD relaxed them, and then, with every mass set to 25 u, melted the middle of the stack at 5000 K, held it at 3200 K for 4.5 ps, cooled it to 1400 K in 9 ps and then to 100 K, and relaxed it. r²SCAN at 500 eV (PAW, Γ point, dipole correction) then relaxed it for up to 12 steps, towards 0.12 eV/Å. Atoms tagged 0 stayed where the potentials put them, and those tagged 2 moved as one body. The undoped stacks' and crystalline oxides' values were calculated beforehand in the DFT code, with the same PAW files. A threshold shift is the vacuum step of a blank, which is the same stack with a layer of HfO₂, less this stack's.", "check_against_measurements": "This method missed its check: for six elements, differences between mean shifts were 0.32 V off, where 0.25 was allowed and predicting no change gives 0.44. That supports a large change's direction, and not its size. The other quantities are unchecked. No measured shift was compared for Ge. No measured shift was compared for W.", "limits": "There is no silicon channel, gate metal or fixed charge, and the layer was put at the interface by hand. The potentials have no explicit long-range electrostatics. PET-MAD's energies favour large dipoles more than r²SCAN's do, so it probably exaggerates differences between layers. The slab's free faces can set its gap. The melt's height is fixed by an assumed volume for each oxide, which the added thickness mostly repeats.", "note": "This is one small glass. Its step scatters from glass to glass by 0.6 to 1.2 V, depending on the layer, so only the mean of many is a prediction. A state's shares are as the DFT code divides it among the atoms, and another division would give other shares.", "zero_of_the_shifts": "The blank only adds HfO₂ to HfO₂, which should shift nothing, yet its vacuum step lies 0.26 ± 0.05 V from that of the stack with no layer, for an unknown cause. So the zero of these shifts is unsure by about that much, and those from the blank were mostly more negative than the measured ones.", "threshold_shift_of_all_cells_V": {"mean": -0.291, "standard_error": 0.09, "cells": 120, "mean_from_the_stack_with_no_layer": -0.028}, "r2SCAN": {"vacuum_step_hafnia_less_silica_eV": -1.043, "slab_gap_eV": 2.754, "highest_filled_state_shares": {"Si": 0.0, "O": 0.95, "Hf": 0.05, "Ge": 0.0, "W": 0.0}, "lowest_empty_state_shares": {"Si": 0.01, "O": 0.42, "Hf": 0.02, "Ge": 0.0, "W": 0.55}, "threshold_shift_V": -0.65, "largest_force_left_eV_per_angstrom": 0.103, "dopants": {"Ge": {"effective_coordination_number": 4.4, "oxygen_bond_angstrom": 1.787, "share_of_its_oxygens_on_Si": 0.44, "share_of_its_oxygens_on_Hf": 0.56}, "W": {"effective_coordination_number": 4.52, "oxygen_bond_angstrom": 1.841, "share_of_its_oxygens_on_Si": 0.23, "share_of_its_oxygens_on_Hf": 0.5}}, "Si_O_Si_bridges": 42, "oxygens_on_one_Si": 12, "O_O_bonds": 0}, "structure_from_the_learned_potentials": {"cell_angstrom": [10.5, 10.5, 30.0], "elements": "Si O O O O O Si O O O O O Si Si O Si O O O Si O O O Si O Si Si Si O O Si Si O Si Si Si O O O Si Si O Si O O Si O O O O O Si O Si O O O O Si O Si O Si O O O O O O O O O O O O O O O Hf Hf O O O O O Hf Hf Hf Hf O O O O O O O Hf O Hf Hf O Hf O Hf Hf O O O O O Hf O O O O O O Hf O O O Hf O O Hf Hf O Hf O O Hf O Hf Hf O Hf O O O O O O Hf Hf O O O O O O O Ge O W O Ge O O O O W O O O W W W W O O O O O O", "tags": "110111110011111110000100100001110110001000001000001010101010001011100111111222121221212111212211212222212221112112122112121111122212212211122211111111111111111111111111111111", "positions_angstrom": [[9.583, 2.82, 11.294], [2.301, 5.416, 12.817], [5.498, 1.942, 7.588], [5.628, 7.389, 11.394], [8.156, 2.306, 11.871], [3.633, 7.914, 9.721], [2.532, 6.871, 9.181], [0.685, 9.306, 14.995], [8.62, 5.064, 6.489], [3.021, 6.167, 7.795], [2.943, 0.761, 11.906], [9.508, 4.411, 10.941], [5.036, 8.424, 10.336], [6.8, 2.083, 12.749], [4.517, 5.019, 11.519], [9.338, 7.646, 12.849], [7.05, 5.13, 11.246], [2.45, 4.68, 5.586], [6.457, 4.384, 7.818], [3.416, 8.642, 6.05], [3.221, 0.674, 7.228], [8.302, 5.875, 9.036], [1.993, 8.897, 6.846], [6.089, 3.212, 6.766], [9.925, 1.123, 14.437], [8.752, 9.887, 7.111], [2.376, 6.126, 6.28], [6.188, 8.374, 7.601], [5.011, 3.895, 5.763], [3.978, 1.45, 9.661], [2.924, 4.897, 11.446], [4.368, 0.852, 11.112], [9.232, 0.253, 5.811], [8.46, 5.632, 10.632], [1.064, 5.9, 13.703], [0.744, 7.982, 7.372], [3.233, 3.182, 7.581], [9.786, 8.64, 7.283], [1.108, 7.61, 8.91], [7.53, 5.58, 7.605], [8.826, 3.444, 6.39], [0.48, 1.343, 7.429], [0.002, 1.269, 5.869], [3.533, 9.895, 5.019], [2.268, 5.73, 10.254], [3.462, 3.5, 5.982], [7.404, 2.807, 5.918], [4.726, 8.61, 6.983], [8.807, 0.345, 8.43], [3.287, 2.171, 5.075], [9.361, 9.276, 13.089], [3.953, 1.818, 8.13], [6.931, 1.032, 13.995], [2.821, 0.724, 5.622], [2.576, 3.354, 11.154], [9.991, 2.781, 5.462], [5.555, 1.748, 11.751], [9.069, 2.975, 7.932], [5.804, 5.88, 11.919], [6.768, 6.92, 7.182], [9.789, 1.638, 8.489], [0.836, 6.633, 6.442], [9.762, 10.059, 14.479], [7.237, 9.408, 6.937], [4.884, 9.843, 11.041], [10.128, 1.958, 10.025], [9.518, 3.626, 16.278], [3.229, 7.18, 5.369], [1.272, 0.677, 5.108], [0.361, 7.141, 12.968], [8.803, 7.033, 11.44], [6.149, 8.571, 9.181], [8.956, 5.35, 21.397], [3.924, 4.663, 17.761], [9.016, 1.254, 17.988], [10.039, 5.303, 24.932], [1.982, 5.309, 24.971], [7.55, 3.561, 23.163], [0.475, 2.821, 14.764], [0.834, 0.053, 24.551], [6.103, 8.784, 21.143], [10.076, 3.552, 22.974], [1.983, 8.802, 24.971], [4.619, 8.991, 19.151], [4.783, 5.315, 24.912], [10.217, 7.222, 20.853], [3.414, 8.807, 23.436], [10.05, 3.753, 20.816], [7.546, 8.332, 19.719], [3.454, 8.89, 21.407], [4.785, 1.814, 24.914], [8.561, 2.135, 21.273], [10.076, 7.055, 22.975], [4.824, 7.059, 22.954], [1.862, 3.991, 15.99], [2.764, 0.2, 19.498], [8.667, 5.31, 23.459], [0.669, 8.83, 17.805], [8.666, 1.81, 23.458], [0.834, 7.055, 24.553], [7.552, 7.062, 23.163], [6.075, 0.063, 24.546], [4.783, 8.812, 24.91], [5.955, 5.174, 17.924], [0.835, 3.554, 24.553], [2.296, 0.055, 23.153], [4.824, 3.558, 22.958], [0.996, 8.903, 20.446], [6.5, 8.143, 15.238], [8.891, 3.458, 19.101], [6.076, 3.562, 24.546], [7.709, 8.612, 17.536], [9.11, 7.158, 19.282], [7.223, 5.312, 24.976], [0.933, 5.412, 20.761], [2.298, 3.558, 23.156], [10.039, 8.811, 24.93], [7.564, 1.969, 19.644], [6.189, 6.644, 19.418], [1.985, 1.804, 24.97], [7.402, 10.396, 19.134], [6.076, 7.062, 24.543], [3.985, 5.272, 21.163], [0.769, 3.943, 18.607], [2.588, 8.824, 18.898], [4.65, 3.261, 20.804], [5.84, 1.553, 20.616], [3.415, 1.807, 23.439], [7.226, 1.814, 24.981], [7.548, 0.064, 23.164], [2.373, 5.08, 19.436], [7.223, 8.814, 24.976], [3.414, 5.31, 23.438], [1.549, 0.361, 21.07], [2.295, 7.058, 23.151], [8.666, 8.813, 23.457], [8.773, 8.614, 21.323], [1.906, 6.391, 17.442], [3.428, 1.516, 21.44], [4.823, 0.06, 22.957], [10.043, 1.804, 24.927], [10.074, 0.051, 22.972], [4.719, 7.261, 20.764], [4.767, 10.333, 20.695], [3.068, 6.992, 19.6], [6.128, 3.728, 19.372], [6.024, 6.082, 13.51], [6.374, 3.714, 16.509], [4.491, 1.981, 15.403], [6.753, 0.978, 16.648], [4.003, 5.277, 14.827], [7.954, 10.403, 17.326], [2.24, 2.42, 13.997], [1.29, 8.155, 16.29], [0.26, 2.485, 12.391], [2.048, 2.189, 12.318], [4.807, 6.64, 16.662], [3.949, 8.039, 14.146], [2.91, 8.734, 16.74], [9.951, 7.226, 16.312], [6.151, 2.269, 15.384], [6.404, 3.327, 13.758], [3.111, 3.312, 19.705], [0.107, 4.677, 14.048], [8.217, 7.499, 15.998], [2.959, 5.296, 16.304], [5.118, 7.022, 14.834], [10.173, 2.815, 17.676], [8.516, 7.115, 14.163], [0.601, 1.956, 20.67], [1.754, 6.586, 15.064], [7.499, 6.084, 16.77], [0.796, 1.798, 16.748], [8.741, 9.636, 15.708]]}, "structure_after_r2SCAN": {"cell_angstrom": [10.5, 10.5, 30.0], "elements": "Si O O O O O Si O O O O O Si Si O Si O O O Si O O O Si O Si Si Si O O Si Si O Si Si Si O O O Si Si O Si O O Si O O O O O Si O Si O O O O Si O Si O Si O O O O O O O O O O O O O O O Hf Hf O O O O O Hf Hf Hf Hf O O O O O O O Hf O Hf Hf O Hf O Hf Hf O O O O O Hf O O O O O O Hf O O O Hf O O Hf Hf O Hf O O Hf O Hf Hf O Hf O O O O O O Hf Hf O O O O O O O Ge O W O Ge O O O O W O O O W W W W O O O O O O", "tags": "110111110011111110000100100001110110001000001000001010101010001011100111111222121221212111212211212222212221112112122112121111122212212211122211111111111111111111111111111111", "positions_angstrom": [[9.446, 2.647, 11.355], [2.194, 5.261, 12.835], [5.498, 1.942, 7.588], [5.565, 7.294, 11.427], [8.025, 2.11, 11.929], [3.594, 7.798, 9.775], [2.477, 6.798, 9.198], [0.533, 8.956, 15.165], [8.62, 5.064, 6.489], [3.021, 6.167, 7.795], [2.81, 0.645, 11.804], [9.348, 4.242, 11.024], [4.998, 8.338, 10.353], [6.696, 1.855, 12.851], [4.348, 4.93, 11.408], [9.186, 7.347, 12.987], [6.88, 4.993, 11.173], [2.45, 4.68, 5.586], [6.457, 4.384, 7.818], [3.416, 8.642, 6.05], [3.221, 0.674, 7.228], [8.275, 5.808, 9.068], [1.993, 8.897, 6.846], [6.089, 3.212, 6.766], [9.815, 0.782, 14.542], [8.752, 9.887, 7.111], [2.376, 6.126, 6.28], [6.188, 8.374, 7.601], [5.011, 3.895, 5.763], [3.992, 1.445, 9.663], [2.754, 4.777, 11.423], [4.281, 0.775, 11.11], [9.232, 0.253, 5.811], [8.336, 5.476, 10.658], [0.97, 5.602, 13.806], [0.744, 7.982, 7.372], [3.233, 3.182, 7.581], [9.786, 8.64, 7.283], [1.092, 7.597, 8.906], [7.53, 5.58, 7.605], [8.826, 3.444, 6.39], [0.48, 1.343, 7.429], [0.002, 1.269, 5.869], [3.533, 9.895, 5.019], [2.116, 5.634, 10.229], [3.462, 3.5, 5.982], [7.404, 2.807, 5.918], [4.726, 8.61, 6.983], [8.807, 0.345, 8.43], [3.287, 2.171, 5.075], [9.219, 8.963, 13.238], [3.953, 1.818, 8.13], [6.792, 0.701, 14.007], [2.821, 0.724, 5.622], [2.365, 3.237, 11.171], [9.991, 2.781, 5.462], [5.405, 1.652, 11.87], [9.069, 2.975, 7.932], [5.645, 5.746, 11.867], [6.768, 6.92, 7.182], [9.789, 1.638, 8.489], [0.836, 6.633, 6.442], [9.626, 9.72, 14.631], [7.237, 9.408, 6.937], [4.824, 9.774, 11.018], [10.06, 1.897, 10.046], [9.361, 3.29, 16.36], [3.229, 7.18, 5.369], [1.272, 0.677, 5.108], [0.2, 6.833, 13.134], [8.681, 6.821, 11.539], [6.109, 8.496, 9.191], [8.697, 4.834, 21.558], [3.761, 4.262, 17.929], [8.751, 0.879, 18.011], [9.784, 4.783, 25.104], [1.727, 4.789, 25.143], [7.295, 3.041, 23.335], [0.388, 2.473, 14.881], [0.579, -0.467, 24.724], [5.872, 8.302, 21.286], [9.821, 3.032, 23.146], [1.728, 8.282, 25.143], [4.379, 8.487, 19.328], [4.528, 4.795, 25.085], [9.941, 6.692, 21.017], [3.159, 8.288, 23.608], [9.809, 3.242, 21.014], [7.313, 7.876, 19.855], [3.212, 8.364, 21.578], [4.53, 1.294, 25.086], [8.29, 1.637, 21.421], [9.821, 6.535, 23.147], [4.57, 6.54, 23.126], [1.786, 3.6, 16.105], [2.504, -0.329, 19.712], [8.412, 4.79, 23.631], [0.464, 8.371, 17.964], [8.411, 1.291, 23.63], [0.579, 6.535, 24.725], [7.297, 6.542, 23.335], [5.82, -0.457, 24.718], [4.528, 8.292, 25.082], [5.793, 4.712, 18.08], [0.58, 3.034, 24.725], [2.041, -0.465, 23.325], [4.568, 3.038, 23.13], [0.735, 8.378, 20.629], [6.331, 7.725, 15.357], [8.717, 2.988, 19.25], [5.821, 3.042, 24.718], [7.549, 8.159, 17.641], [8.85, 6.658, 19.433], [6.968, 4.792, 25.148], [0.69, 4.876, 20.903], [2.043, 3.038, 23.328], [9.784, 8.291, 25.102], [7.343, 1.503, 19.769], [5.965, 6.175, 19.559], [1.73, 1.284, 25.143], [7.245, 9.939, 19.228], [5.821, 6.542, 24.715], [3.762, 4.75, 21.318], [0.596, 3.519, 18.665], [2.354, 8.314, 19.089], [4.427, 2.75, 20.957], [5.597, 1.036, 20.683], [3.16, 1.287, 23.611], [6.971, 1.294, 25.153], [7.293, -0.456, 23.336], [2.167, 4.571, 19.6], [6.968, 8.294, 25.149], [3.159, 4.79, 23.61], [1.266, -0.168, 21.262], [2.04, 6.538, 23.323], [8.411, 8.293, 23.629], [8.516, 8.091, 21.484], [1.766, 5.997, 17.563], [3.191, 1.025, 21.61], [4.568, -0.459, 23.129], [9.788, 1.284, 25.099], [9.819, -0.469, 23.144], [4.495, 6.763, 20.93], [4.496, 9.848, 20.873], [2.823, 6.487, 19.8], [5.934, 3.268, 19.538], [5.806, 5.797, 13.478], [6.227, 3.209, 16.707], [4.351, 1.612, 15.412], [6.493, 0.429, 16.668], [3.851, 4.897, 14.908], [7.753, 9.963, 17.413], [2.112, 2.136, 14.008], [1.129, 7.766, 16.438], [0.106, 2.234, 12.439], [1.892, 2.023, 12.317], [4.649, 6.206, 16.751], [3.797, 7.713, 14.299], [2.731, 8.356, 16.901], [9.791, 6.808, 16.405], [6.017, 1.839, 15.487], [6.374, 3.028, 13.961], [2.923, 2.802, 19.812], [0.07, 4.334, 14.144], [8.05, 7.065, 16.111], [2.854, 4.93, 16.439], [4.946, 6.63, 14.908], [9.951, 2.432, 17.764], [8.333, 6.756, 14.252], [0.354, 1.443, 20.826], [1.653, 6.228, 15.194], [7.33, 5.636, 16.857], [0.6, 1.427, 16.845], [8.583, 9.259, 15.831]]}, "run_times": ["melt and quench of 2 cells with the learned potential PET-MAD, 64 runs (174 atoms): 2,269 to 6,109 s each on 4 vCPUs (AMD EPYC, Intel Xeon).", "r²SCAN relaxation, 127 runs (174 atoms): 127 to 1,361 s each on 16 vCPUs (AMD EPYC, Intel Xeon).", "HSE06 single point, 4 runs (174 atoms): 421 to 807 s each on 16 vCPUs (AMD EPYC, Intel Xeon)."]}